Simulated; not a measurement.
{"formula": "KSCN", "space_group": "Pbcm", "property": "Seebeck coefficient against doping and temperature", "of": {"carriers": "holes"}, "method": {"name": "Boltzmann equation at a constant relaxation time, on r²SCAN's bands with spin–orbit coupling", "program": "The DFT code and BoltzTraP2 26.3.1", "known_error": "In our only tests with gaps over 1 eV in r²SCAN, on three oxides and TiCoSb, whose gaps reach 2.2 eV, it fell short of all 14 measured coefficients, typically by a third."}, "notes": ["BoltzTraP2 interpolated the bands from 152 k-points that symmetry leaves distinct, and misses further points near the edges by about 2 meV.", "Each mass is that of one parabolic band with as many holes and the same conductivity or Seebeck coefficient.", "While one sign of carrier conducts, the coefficient depends on how the relaxation time changes with energy, and not on its length. The second set of values has scattering in proportion to the density of states, which in doped crystals missed measurements by more, nearly always falling short, and sometimes had the wrong sign.", "The highest power factor is sought among the dopings of 10¹⁷ to 10²¹ per cm³ that give the coefficient the carriers' own sign, and leave the Fermi level within 0.5 eV of the gap.", "Doping only moves the Fermi level in the static crystal's bands, which is crude at 10²¹ per cm³. Phonon drag and polarons are left out, and whether the crystal can be so doped or so heated isn't calculated.", "The remaining notes are on the crystal's structure and ground state.", "The gap in r²SCAN is typically 20 to 30% too narrow, by our tests."], "caution": "Some of these results are doubtful; see the notes after them.", "values": {"net_doping_per_cm3": [1e+18, 1e+19, 1e+20, 1e+21], "seebeck_coefficient_microvolt_per_K": {"300 K": [633, 435, 242, 79], "600 K": [713, 515, 318, 131], "900 K": [757, 558, 361, 168]}, "seebeck_coefficient_with_scattering_by_density_of_states_microvolt_per_K": {"300 K": [584, 386, 197, 58], "600 K": [670, 472, 276, 95], "900 K": [714, 515, 318, 125]}, "seebeck_coefficient_by_axis_microvolt_per_K": {"a": {"300 K": [633, 435, 242, 78], "600 K": [708, 510, 313, 122], "900 K": [744, 546, 347, 150]}, "b": {"300 K": [634, 436, 243, 81], "600 K": [715, 517, 320, 133], "900 K": [759, 560, 363, 170]}, "c": {"300 K": [623, 425, 228, 47], "600 K": [759, 562, 369, 246], "900 K": [897, 699, 504, 328]}}, "conductivity_over_relaxation_time_1e18_per_ohm_m_s": {"300 K": [0.017, 0.17, 1.7, 15], "600 K": [0.015, 0.15, 1.5, 13], "900 K": [0.012, 0.12, 1.2, 11]}, "conductivity_over_relaxation_time_by_axis_1e18_per_ohm_m_s": {"a": {"300 K": [0.022, 0.22, 2.2, 20], "600 K": [0.019, 0.19, 1.9, 17], "900 K": [0.015, 0.15, 1.5, 13]}, "b": {"300 K": [0.028, 0.28, 2.7, 25], "600 K": [0.025, 0.25, 2.4, 22], "900 K": [0.02, 0.2, 2.0, 18]}, "c": {"300 K": [0.00099, 0.0099, 0.097, 0.66], "600 K": [0.00087, 0.0087, 0.086, 0.82], "900 K": [0.0011, 0.011, 0.12, 1.3]}}, "fermi_level_below_the_valence_band_top_eV": {"300 K": [-0.13, -0.07, 0.0, 0.11], "600 K": [-0.31, -0.19, -0.07, 0.09], "900 K": [-0.52, -0.34, -0.16, 0.05]}, "conductivity_mass_in_electron_masses": {"300 K": [1.7, 1.7, 1.7, 1.9], "600 K": [1.9, 1.9, 1.9, 2.1], "900 K": [2.3, 2.3, 2.3, 2.6]}, "seebeck_mass_in_electron_masses": {"300 K": [3.0, 3.0, 2.9, 2.7], "600 K": [2.7, 2.7, 2.7, 2.5], "900 K": [2.6, 2.6, 2.5, 2.4]}, "highest_power_factor_over_relaxation_time_1e10_W_per_m_K2_s": {"300 K": 12, "600 K": 24, "900 K": 31}, "doping_at_that_power_factor_per_cm3": {"300 K": 3e+20, "600 K": 6e+20, "900 K": 9e+20}, "seebeck_coefficient_at_that_power_factor_microvolt_per_K": {"300 K": 148, "600 K": 169, "900 K": 181}, "gap_of_these_bands_eV": 4.51}, "structure": {"cell": {"a": 6.696, "b": 6.665, "c": 7.517}, "sites": [["K", "4c", 0.1967, 0.25, 0], ["C", "4d", 0.2313, 0.7102, 0.25], ["N", "4d", 0.1104, 0.5813, 0.25], ["S", "4d", 0.3975, 0.8887, 0.25]], "relaxed_in": "r²SCAN", "starting_structure": "a calculated one from the Materials Project"}, "ground_state": {"method": "r²SCAN", "program": "dft", "energy_above_hull_meV_per_atom": 34, "magnetic_order": "none"}, "notes_on_the_results": {"notes": ["The bands have a gap of 4.51 eV, against a gap of 4.51 eV without spin–orbit coupling.", "Within 0.3 eV of their top, the valence bands have maxima at Γ (one valley), at the zone-boundary point k = (0, 0, 0.5) (one valley, 0.03 eV lower) and at Γ (one valley, 0.28 eV lower). Here k is in the reciprocal axes of the conventional cell. Valleys with a barrier of under 15 meV between them count as one.", "The values without an axis are for grains of all orientations side by side. It can conduct under 5% as well along c as it does at best, so the coefficient there is of little use."]}, "run_times": {"this_property": ["r²SCAN+SOC single point with band energies, 3 runs (16 atoms, 36 k-points): from 17 s (bands at 30 k-points) to 1.7 min (bands at 117 k-points) on 16 vCPUs (Intel Xeon), summing to 2.4 min.", "BoltzTraP2, band interpolation and Boltzmann transport (16 atoms, 16 bands, 152 irreducible k-points): 5 s on 4 vCPUs (AMD EPYC).", "BoltzTraP2, band interpolation and search for valleys (16 atoms, 16 bands, 152 irreducible k-points): 3 s on 4 vCPUs (AMD EPYC).", "Together these used 39 vCPU-minutes."]}}